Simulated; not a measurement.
{"series": "AlH(CH3)2I*, on the clean faces of conductors", "what_changes": "the face", "about": "These values are gathered from the members' own records, and the series may have further members that aren't given here. A pair of members is compared in the methods that have both. The methods disagree on it if two put it in opposite orders, each by more than any stated margin, and it's otherwise too close to tell if one is within that margin. Signs are counted likewise. A percentage is null where the mean size is within the margin. Agreement between methods doesn't show that they're right.", "quantities": [{"quantity": "the energy of Al(solid) + 2 CH4(g) + HI(g) → AlH(CH3)2I* + H2(g), in eV", "methods_and_checks": ["Plane-wave PAW DFT. rev-vdW-DF2 made the structures and vibrations, from starts that learned potentials proposed, and r²SCAN+rVV10, optB88-vdW and RPBE are single points on those structures. optB88-vdW is close kin to rev-vdW-DF2, so their agreement shows little, and RPBE has no dispersion, so it binds large fragments too weakly. A star marks what is adsorbed. Each fragment is alone in its cell on a clean face, where a film that grows is crowded and rough. Energies are electronic, with no zero-point energy unless they say so. Against 9 binding energies of H, O and small molecules on Ru, Rh and Ir, derived from measurements, the mean absolute error was 0.33 eV (29% of the mean size) in rev-vdW-DF2, 0.49 (43%) in r²SCAN+rVV10, 0.33 (29%) in optB88-vdW and 0.29 (25%) in RPBE. In rev-vdW-DF2, all of them were too strong. RPBE's error is mostly that of NH₃ and two alkanes, which it binds too weakly or not at all. In rev-vdW-DF2, 7 differences between them of over 0.2 eV (0.61 on average) were 25% off, and 100% had the right sign. So rev-vdW-DF2 missed our pass mark (0.2 eV and 25%, with differences under 50% off and 85% right in sign). Trends between faces are barely tested. No measured case had a halogen, a precursor or a large ligand, or was on Mo or a compound. In all 26 whole reactions that were checked against tabulated enthalpies (of metal halides, carbonyls and RuO₄), all four methods put the way from the gaseous precursor to the film too far uphill, by a mean 1.6 to 1.9 eV a molecule (47% to 57% of the mean size). Their spread doesn't show this error, and how it's shared among the steps is unknown."], "members": [{"member": "Al₃Sc(111)", "note": "In DFT 1 of its 5 starts didn't stay whole, and the lowest of those became Al(CH3)2I* + H*, so this minimum may be a high and short-lived one, whose energy is no guide to how strongly the face binds it.", "rev-vdW-DF2": -1.47, "r²SCAN+rVV10": -1.49, "optB88-vdW": -1.75, "RPBE": -0.32}, {"member": "Al₃Ta(110)", "rev-vdW-DF2": -1.31, "r²SCAN+rVV10": -1.3, "optB88-vdW": -1.64, "RPBE": -0.45}, {"member": "Al₃Ti(110)", "note": "In DFT 1 of its 6 starts didn't stay whole, and the lowest of those became AlH(CH3)I* + CH3*, so this minimum may be a high and short-lived one, whose energy is no guide to how strongly the face binds it.", "rev-vdW-DF2": -1.3, "r²SCAN+rVV10": -1.33, "optB88-vdW": -1.5, "RPBE": -0.09}, {"member": "γ-TiAl(110)", "note": "In DFT 4 of its 6 starts didn't stay whole, and the lowest of those became Al(CH3)* + CH3* + H* + I*, so this minimum may be a high and short-lived one, whose energy is no guide to how strongly the face binds it.", "rev-vdW-DF2": -1.22, "r²SCAN+rVV10": -1.31, "optB88-vdW": -1.34, "RPBE": 0.12}, {"member": "η₂-CuAl(001)", "rev-vdW-DF2": -1.64, "r²SCAN+rVV10": -1.69, "optB88-vdW": -2.0, "RPBE": -0.69}, {"member": "θ-CuAl₂(001)", "rev-vdW-DF2": -1.42, "r²SCAN+rVV10": -1.44, "optB88-vdW": -1.76, "RPBE": -0.55}, {"member": "θ-CuAl₂(101)", "note": "It is 0.22 eV higher in rev-vdW-DF2 in the lowest pose found with no bond past the usual limit. In DFT 3 of its 6 starts didn't stay whole, and the lowest of those became Al(CH3)2I* + H*, so this minimum may be a high and short-lived one, whose energy is no guide to how strongly the face binds it.", "rev-vdW-DF2": -1.29, "r²SCAN+rVV10": -1.65, "optB88-vdW": -1.5, "RPBE": -0.23}]}]}